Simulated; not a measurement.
{"formula": "C11H12N4O3S", "space_group": "P-1", "property": "band gap under pressure", "method": {"name": "r²SCAN+rVV10, from cells of slightly less and more volume with the shape and atoms relaxed, at 0 K", "program": "dft", "known_error": "In our tests of r²SCAN on nine mostly stiff crystals without moments, the gap's dE/d ln V was on average 1.0 eV from the measured one and its dE/dP 7 meV per GPa, though a soft crystal's error per GPa can be many times that."}, "notes": ["Its molecules, chains or layers are only weakly bound to one another, so the modulus, and any slope per GPa, is rough.", "The remaining notes are on the crystal's structure and ground state.", "In a crystal of molecules, the gap in r²SCAN+rVV10 was typically 35 to 45% narrower than by G₀W₀ in our tests."], "values": {"gap_slope_with_pressure_meV_per_GPa": -106, "gap_slope_with_log_volume_eV": 1.56, "least_direct_gap_slope_with_log_volume_eV": 1.57, "hydrostatic_bulk_modulus_GPa": 14.8}, "structure": {"cell": {"a": 7.842, "b": 8.241, "c": 10.05, "alpha": 97.19, "beta": 91.1, "gamma": 114.49}, "sites": [["C", "2i", 0.0171, 0.4302, 0.3136], ["C", "2i", 0.0488, 0.3028, 0.3769], ["C", "2i", 0.0737, 0.8775, 0.6548], ["C", "2i", 0.1319, 0.7339, 0.2698], ["C", "2i", 0.1378, 0.6233, 0.7795], ["C", "2i", 0.1609, 0.2802, 0.9938], ["C", "2i", 0.1837, 0.4787, 0.823], ["C", "2i", 0.2232, 0.9328, 0.7522], ["C", "2i", 0.2552, 0.8055, 0.8137], ["C", "2i", 0.2846, 0.918, 0.2866], ["C", "2i", 0.3294, 0.449, 0.7283], ["H", "2i", 0.0532, 0.9786, 0.6057], ["H", "2i", 0.1287, 0.0709, 0.0942], ["H", "2i", 0.1685, 0.3459, 0.4496], ["H", "2i", 0.2283, 1.0174, 0.3146], ["H", "2i", 0.2601, 0.6508, 0.4086], ["H", "2i", 0.3216, 0.2785, 0.1541], ["H", "2i", 0.3141, 0.0749, 0.7776], ["H", "2i", 0.347, 0.9448, 0.191], ["H", "2i", 0.3745, 0.8455, 0.8866], ["H", "2i", 0.3918, 0.9343, 0.3637], ["H", "2i", 0.4435, 0.288, 0.5555], ["H", "2i", 0.4725, 0.6796, 0.5833], ["O", "2i", 0.2724, 0.3018, 0.6536], ["O", "2i", 0.4605, 0.7266, 0.5009], ["O", "2i", 0.4857, 0.5816, 0.7328], ["N", "2i", 0.014, 0.3112, 0.8172], ["N", "2i", 0.0265, 0.1922, 0.898], ["N", "2i", 0.1415, 0.6118, 0.341], ["N", "2i", 0.2105, 0.2023, 0.0854], ["S", "2i", 0.2783, 0.5167, 0.9982]], "relaxed_in": "r²SCAN+rVV10", "starting_structure": "a measured one from the Crystallography Open Database"}, "ground_state": {"method": "r²SCAN+rVV10", "program": "dft", "energy_above_hull_meV_per_atom": 202, "band_gap_eV": 2.73, "magnetic_order": "none"}, "notes_on_the_results": {"notes": ["With 2% less and more volume (steps of 0.02 in ln V), and the shape and atoms relaxed, the pressure changes by +0.32 and −0.28 GPa, which is a bulk modulus of 14.8 GPa. Each 1% of volume changes a by 0.51%, b by 0.28% and c by 0.36%, and the angles too.", "The r²SCAN+rVV10 gap changes by −31 meV when squeezed and by +31 meV when stretched, so dE/d ln V is 1.56 eV and dE/dP is −105.6 meV per GPa.", "The least direct gap changes by −32 meV when squeezed and by +31 meV when stretched, so its dE/d ln V is 1.57 eV and its dE/dP is −106.5 meV per GPa.", "The remaining notes are on the crystal's structure and ground state.", "Its volume ends 5% smaller than in the measured structure from which it began. The calculation leaves out thermal and zero-point expansion."]}, "run_times": {"this_property": ["r²SCAN+rVV10 relaxation in a fixed cell, 11 runs (62 atoms, 75 k-points): from 25 s (1 step) to 3.3 min (10 steps) on 16 vCPUs, summing to 16 min.", "r²SCAN+rVV10 single point with band energies, 3 runs (62 atoms, 18 k-points, bands at 38 k-points): 9 to 21 s each on 16 vCPUs, summing to 46 s.", "Together these used 4.6 vCPU-hours."]}}